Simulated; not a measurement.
{"material": "amorphous SiO₂/largely crystalline HfO₂ with an oxide layer of 75% Ag and 25% Be", "family": "dipole layers between amorphous silica and largely crystalline hafnia", "design": {"dopant": "Be", "codopant": "Ag", "share": 75}, "added_cations_1e14_per_cm2": {"Ag": 5.44, "Be": 1.81}, "method": "Learned potentials made this structure. NEP89 quenched the two films, and PET-MAD relaxed them, and then, with every mass set to 25 u, melted the middle of the stack at 5000 K, held it at 3200 K for 4.5 ps, cooled it to 1400 K in 9 ps and then to 100 K, and relaxed it. r²SCAN at 500 eV (PAW, Γ point, dipole correction) then relaxed it for up to 12 steps, towards 0.12 eV/Å. Atoms tagged 0 stayed where the potentials put them, and those tagged 2 moved as one body. The undoped stacks' and crystalline oxides' values were calculated beforehand in the DFT code, with the same PAW files. A threshold shift is the vacuum step of a blank, which is the same stack with a layer of HfO₂, less this stack's.", "check_against_measurements": "This method missed its check: for six elements, differences between mean shifts were 0.32 V off, where 0.25 was allowed and predicting no change gives 0.44. That supports a large change's direction, and not its size. The other quantities are unchecked. No measured shift was compared for Ag. No measured shift was compared for Be.", "limits": "There is no silicon channel, gate metal or fixed charge, and the layer was put at the interface by hand. The potentials have no explicit long-range electrostatics. PET-MAD's energies favour large dipoles more than r²SCAN's do, so it probably exaggerates differences between layers. The slab's free faces can set its gap. The melt's height is fixed by an assumed volume for each oxide, which the added thickness mostly repeats.", "note": "This is one small glass. Its step scatters from glass to glass by 0.6 to 1.2 V, depending on the layer, so only the mean of many is a prediction. A state's shares are as the DFT code divides it among the atoms, and another division would give other shares.", "zero_of_the_shifts": "The blank only adds HfO₂ to HfO₂, which should shift nothing, yet its vacuum step lies 0.26 ± 0.05 V from that of the stack with no layer, for an unknown cause. So the zero of these shifts is unsure by about that much, and those from the blank were mostly more negative than the measured ones.", "threshold_shift_of_all_cells_V": {"mean": -0.872, "standard_error": 0.078, "cells": 122, "mean_from_the_stack_with_no_layer": -0.612}, "r2SCAN": {"vacuum_step_hafnia_less_silica_eV": -0.643, "slab_gap_eV": 1.221, "highest_filled_state_shares": {"O": 0.37, "Si": 0.0, "Hf": 0.01, "Be": 0.02, "Ag": 0.59}, "lowest_empty_state_shares": {"O": 0.41, "Si": 0.03, "Hf": 0.04, "Be": 0.04, "Ag": 0.49}, "threshold_shift_V": -0.105, "largest_force_left_eV_per_angstrom": 1.477, "dopants": {"Ag": {"effective_coordination_number": 3.02, "oxygen_bond_angstrom": 2.28, "share_of_its_oxygens_on_Si": 0.47, "share_of_its_oxygens_on_Hf": 0.6}, "Be": {"effective_coordination_number": 2.83, "oxygen_bond_angstrom": 1.546, "share_of_its_oxygens_on_Si": 0.0, "share_of_its_oxygens_on_Hf": 0.83}}, "Si_O_Si_bridges": 44, "oxygens_on_one_Si": 7, "O_O_bonds": 0}, "structure_from_the_learned_potentials": {"cell_angstrom": [10.5, 10.5, 28.0], "elements": "O Si Si O Si Si O O O O O O O O Si Si O Si O O Si O Si O O O O O O O O O Si Si Si Si O Si O O O O O O O O O Si Si Si O O Si O Si Si Si O O Si O Si O O O O O O O O Si O O O O Hf O Hf Hf O O Hf O O Hf O O O O O O O O O Hf O O O O Hf Hf O Hf Hf Hf O O Hf O Hf O O Hf Hf Hf O Hf O Hf Hf O Hf O O O O O O O O O O O O Hf O O Hf O O Hf Hf O O Be Be O O Ag Ag O O O Ag Ag Ag Ag", "tags": "0011110101001001111010101000011110000011100111111000010001011110000010012121122121112112222211121212122112222122222112121111111221211112222112121111111111111", "positions_angstrom": [[3.792, 8.636, 7.536], [7.759, 6.128, 5.804], [8.657, 0.944, 8.499], [4.674, 9.322, 12.163], [10.223, 8.842, 8.58], [1.681, 9.668, 10.858], [2.529, 9.743, 5.607], [3.996, 5.192, 9.7], [0.84, 8.974, 7.411], [9.651, 7.358, 8.846], [9.82, 1.981, 7.939], [0.315, 0.647, 5.919], [0.364, 9.357, 9.954], [5.934, 2.507, 5.513], [5.158, 8.145, 8.278], [5.211, 0.357, 12.012], [7.874, 3.361, 11.75], [3.16, 1.138, 8.989], [4.464, 2.631, 15.357], [5.305, 6.587, 7.895], [0.724, 3.016, 13.733], [7.894, 6.068, 7.414], [4.68, 5.234, 11.173], [7.062, 10.428, 5.467], [6.402, 3.135, 9.559], [6.581, 5.103, 5.355], [7.075, 1.338, 7.665], [5.059, 8.904, 5.23], [7.426, 7.683, 5.394], [4.964, 8.28, 9.854], [2.486, 8.25, 11.205], [3.957, 1.387, 12.278], [7.351, 4.151, 10.452], [0.003, 4.905, 5.942], [1.467, 10.311, 6.692], [2.9, 5.617, 5.736], [6.392, 8.9, 7.535], [5.436, 4.038, 5.821], [3.99, 3.969, 11.896], [4.337, 6.658, 11.871], [5.6, 0.653, 10.456], [0.161, 3.307, 5.789], [8.515, 2.015, 5.616], [6.287, 5.254, 10.99], [1.097, 10.379, 12.151], [7.948, 1.155, 9.881], [2.892, 2.391, 10.027], [8.243, 3.395, 13.36], [6.083, 1.578, 9.211], [7.073, 1.446, 6.047], [10.377, 5.223, 7.541], [4.625, 1.343, 8.245], [3.629, 8.592, 5.901], [8.559, 4.912, 9.602], [6.535, 8.962, 5.896], [9.963, 1.967, 6.319], [4.356, 5.309, 8.16], [1.732, 2.705, 12.48], [9.2, 5.596, 5.221], [3.116, 2.622, 11.646], [2.86, 10.364, 9.964], [4.138, 8.133, 11.245], [9.051, 9.919, 8.16], [1.372, 5.433, 5.268], [4.016, 4.548, 5.149], [2.956, 5.472, 7.362], [5.168, 4.098, 7.436], [2.117, 0.875, 7.766], [9.699, 2.566, 13.304], [3.246, 7.139, 5.329], [9.157, 5.873, 8.394], [7.202, 2.695, 14.368], [4.37, 7.478, 22.851], [4.274, 10.462, 14.963], [0.872, 10.292, 22.806], [6.022, 10.456, 18.632], [4.486, 9.079, 19.155], [0.872, 3.672, 21.316], [4.372, 8.924, 21.329], [10.074, 4.495, 16.76], [6.124, 5.087, 20.834], [2.485, 5.127, 18.749], [4.234, 7.725, 15.485], [9.428, 9.415, 16.977], [4.371, 3.671, 21.318], [2.336, 1.424, 17.55], [0.839, 3.777, 19.161], [6.124, 10.337, 20.844], [0.871, 5.038, 22.791], [7.869, 10.291, 22.805], [7.874, 5.038, 22.791], [2.622, 5.086, 20.835], [7.86, 4.211, 19.117], [3.071, 9.22, 17.037], [2.769, 10.329, 18.676], [7.869, 2.234, 22.847], [6.412, 6.695, 17.663], [7.869, 7.478, 22.849], [6.037, 1.3, 17.074], [6.121, 6.334, 22.421], [7.988, 8.033, 17.149], [4.37, 2.232, 22.849], [0.872, 8.925, 21.331], [0.852, 2.758, 17.043], [4.665, 7.77, 17.391], [2.622, 2.557, 21.034], [9.622, 7.811, 21.039], [7.872, 8.925, 21.33], [9.62, 10.338, 20.849], [6.04, 5.028, 18.648], [6.121, 7.811, 21.038], [2.621, 10.338, 20.846], [9.621, 6.332, 22.421], [9.62, 1.09, 22.43], [2.621, 6.333, 22.421], [0.942, 9.49, 19.156], [9.72, 5.193, 18.708], [0.872, 2.234, 22.845], [9.704, 10.367, 18.65], [6.121, 1.086, 22.428], [6.334, 0.566, 13.104], [9.864, 5.722, 15.1], [1.041, 2.207, 15.108], [6.191, 9.157, 17.097], [4.368, 3.783, 19.199], [8.568, 4.906, 13.796], [9.989, 1.632, 17.944], [9.62, 2.559, 21.035], [4.376, 10.29, 22.803], [8.891, 6.914, 18.459], [4.372, 5.037, 22.791], [4.104, 6.274, 18.572], [0.681, 7.129, 14.964], [4.373, 1.113, 18.977], [5.817, 1.262, 14.982], [9.622, 5.086, 20.833], [6.12, 2.558, 21.034], [7.87, 3.673, 21.316], [2.622, 7.812, 21.039], [5.583, 4.093, 16.966], [4.224, 2.551, 17.482], [2.621, 1.088, 22.428], [7.844, 9.589, 19.139], [0.872, 7.478, 22.85], [3.748, 9.188, 15.552], [5.167, 4.065, 15.426], [8.358, 7.055, 15.501], [4.946, 5.1, 14.41], [0.943, 7.981, 16.955], [2.319, 0.212, 13.97], [0.793, 4.59, 14.057], [2.607, 3.939, 17.126], [0.99, 6.329, 18.549], [2.873, 5.36, 14.399], [9.491, 0.83, 11.667], [1.815, 7.841, 13.385], [6.394, 6.549, 14.686]]}, "structure_after_r2SCAN": {"cell_angstrom": [10.5, 10.5, 28.0], "elements": "O Si Si O Si Si O O O O O O O O Si Si O Si O O Si O Si O O O O O O O O O Si Si Si Si O Si O O O O O O O O O Si Si Si O O Si O Si Si Si O O Si O Si O O O O O O O O Si O O O O Hf O Hf Hf O O Hf O O Hf O O O O O O O O O Hf O O O O Hf Hf O Hf Hf Hf O O Hf O Hf O O Hf Hf Hf O Hf O Hf Hf O Hf O O O O O O O O O O O O Hf O O Hf O O Hf Hf O O Be Be O O Ag Ag O O O Ag Ag Ag Ag", "tags": "0011110101001001111010101000011110000011100111111000010001011110000010012121122121112112222211121212122112222122222112121111111221211112222112121111111111111", "positions_angstrom": [[3.792, 8.636, 7.536], [7.759, 6.128, 5.804], [8.746, 0.934, 8.595], [4.762, 9.405, 12.104], [10.236, 8.845, 8.597], [1.779, 9.602, 10.828], [2.529, 9.743, 5.607], [4.043, 5.233, 9.711], [0.84, 8.974, 7.411], [9.659, 7.361, 8.847], [9.82, 1.981, 7.939], [0.315, 0.647, 5.919], [0.413, 9.385, 9.954], [5.934, 2.507, 5.513], [5.158, 8.145, 8.278], [5.452, 0.378, 11.884], [8.059, 3.464, 11.697], [3.153, 1.181, 8.97], [4.951, 2.95, 15.148], [5.305, 6.587, 7.895], [0.969, 3.15, 13.532], [7.894, 6.068, 7.414], [4.775, 5.297, 11.182], [7.062, 10.428, 5.467], [6.48, 3.083, 9.55], [6.581, 5.103, 5.355], [7.075, 1.338, 7.665], [5.059, 8.904, 5.23], [7.426, 7.683, 5.394], [5.068, 8.322, 9.84], [2.597, 8.2, 11.034], [4.252, 1.473, 12.079], [7.422, 4.145, 10.413], [0.003, 4.905, 5.942], [1.467, 10.311, 6.692], [2.9, 5.617, 5.736], [6.392, 8.9, 7.535], [5.436, 4.038, 5.821], [4.087, 4.03, 11.886], [4.477, 6.728, 11.852], [5.845, 0.544, 10.289], [0.161, 3.307, 5.789], [8.515, 2.015, 5.616], [6.363, 5.262, 10.894], [1.305, 10.188, 12.242], [8.314, 1.215, 10.043], [3.004, 2.494, 9.924], [8.555, 3.575, 13.244], [6.023, 1.604, 9.094], [7.073, 1.446, 6.047], [10.377, 5.223, 7.541], [4.625, 1.343, 8.245], [3.629, 8.592, 5.901], [8.614, 4.887, 9.559], [6.535, 8.962, 5.896], [9.963, 1.967, 6.319], [4.356, 5.309, 8.16], [1.903, 2.561, 12.332], [9.2, 5.596, 5.221], [3.306, 2.665, 11.542], [2.881, 10.459, 9.987], [4.227, 8.179, 11.219], [9.058, 9.907, 8.16], [1.372, 5.433, 5.268], [4.016, 4.548, 5.149], [2.956, 5.472, 7.362], [5.168, 4.098, 7.436], [2.117, 0.875, 7.766], [9.937, 2.636, 13.205], [3.246, 7.139, 5.329], [9.157, 5.873, 8.394], [7.475, 2.951, 14.244], [5.058, 7.935, 22.582], [4.556, 10.828, 14.778], [1.561, 10.749, 22.537], [6.697, 10.874, 18.371], [5.195, 9.507, 18.877], [1.56, 4.129, 21.047], [5.061, 9.381, 21.06], [10.622, 4.793, 16.56], [6.812, 5.544, 20.565], [3.154, 5.608, 18.484], [4.904, 8.157, 15.257], [10.042, 9.862, 16.638], [5.059, 4.128, 21.049], [2.95, 1.794, 17.316], [1.507, 4.228, 18.907], [6.812, 10.794, 20.575], [1.559, 5.495, 22.522], [8.558, 10.748, 22.536], [8.562, 5.496, 22.522], [3.31, 5.543, 20.566], [8.534, 4.661, 18.854], [3.633, 9.504, 16.869], [3.425, 10.729, 18.44], [8.557, 2.691, 22.578], [7.104, 7.057, 17.279], [8.557, 7.936, 22.58], [6.595, 1.648, 16.796], [6.809, 6.791, 22.152], [8.66, 8.387, 16.712], [5.058, 2.689, 22.58], [1.56, 9.382, 21.062], [1.46, 3.137, 16.922], [5.385, 8.192, 17.126], [3.311, 3.014, 20.765], [10.31, 8.268, 20.77], [8.56, 9.382, 21.061], [10.309, 10.795, 20.58], [6.705, 5.41, 18.314], [6.809, 8.268, 20.769], [3.309, 10.795, 20.578], [10.309, 6.789, 22.152], [10.308, 1.547, 22.161], [3.309, 6.79, 22.152], [1.609, 9.886, 18.926], [10.387, 5.679, 18.451], [1.56, 2.691, 22.577], [10.361, 10.707, 18.389], [6.809, 1.543, 22.159], [6.637, 0.626, 12.911], [10.455, 5.859, 14.857], [1.374, 2.51, 14.975], [6.905, 9.576, 16.793], [5.05, 4.214, 18.936], [8.955, 5.054, 13.692], [10.605, 2.009, 17.821], [10.309, 3.016, 20.766], [5.064, 10.747, 22.534], [9.544, 7.375, 18.111], [5.061, 5.494, 22.522], [4.818, 6.698, 18.306], [1.664, 6.877, 15.06], [5.023, 1.525, 18.73], [6.196, 1.481, 14.782], [10.31, 5.543, 20.564], [6.808, 3.015, 20.766], [8.558, 4.13, 21.048], [3.31, 8.269, 20.77], [6.226, 4.444, 16.666], [4.824, 2.971, 17.244], [3.31, 1.546, 22.16], [8.51, 9.998, 18.892], [1.56, 7.935, 22.581], [4.184, 9.511, 15.365], [5.777, 4.334, 15.078], [9.186, 7.488, 15.048], [5.522, 5.408, 14.097], [1.466, 8.702, 16.36], [2.504, 0.62, 14.087], [1.064, 4.727, 13.577], [3.21, 4.335, 16.92], [1.645, 6.762, 18.228], [3.626, 6.272, 14.434], [9.645, 0.752, 11.804], [1.781, 8.569, 13.572], [7.161, 6.709, 14.376]]}, "run_times": ["melt and quench of 2 cells with the learned potential PET-MAD, 64 runs (157 atoms): 2,013 to 5,368 s each on 4 vCPUs (AMD EPYC, Intel Xeon).", "r²SCAN relaxation, 124 runs (157 atoms): 107 to 749 s each on 16 vCPUs (AMD EPYC, Intel Xeon).", "HSE06 single point, 4 runs (157 atoms): 592 to 692 s each on 16 vCPUs (AMD EPYC)."]}